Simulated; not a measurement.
{"material": "amorphous Sn₆₀Mg₂₉Zn₁₁ oxide", "family": "amorphous oxide semiconductors", "design": {"base": "Sn", "second": "Zn", "second_percent": 11, "third": "Mg", "third_percent": 29, "fourth": null, "fourth_percent": 0}, "nominal_atomic_percent": {"Mg": 11.15, "O": 61.54, "Sn": 23.08, "Zn": 4.23}, "method": "One cell of this glass, which learned potentials quenched from the melt and DFT then relaxed. One cell's values scatter about the glass's. Springs kept the hot anions from pairing. So fast a quench leaves more disorder than a real glass has, and the composition may really crystallise or unmix. VASP then calculated the cells in r²SCAN+rVV10 at one k-point, without spin. A cell counts as relaxed if no force is over 0.15 eV/Å. A learned potential proposes how the ions follow a strain or a field, and directions in which it slides are pinned. That can leave one cell's modulus a fifth too high. The moduli are Voigt's averages, an upper bound. Neighbours are counted within 1.32 times the cation's usual distance to its three nearest anions, and their means are over the cations. The mean bond length averages each kind of bond's median. The formation energy is from the elements' crystals and molecules, whose runs had their own cutoff and k-meshes, with no correction. The electrons' responses are plain r²SCAN's. ε∞ is from our DFT code, by perturbation theory on a 3×3×3 mesh, with the cells as VASP had relaxed them. The ions' part of κ is VASP's, with Born charges from a finite field at one k-point. The spectrum is VASP's, of independent electrons on a 3×3×3 mesh, with the empty bands raised by HSE06's shift. Tauc's line is fitted where α is 30,000 to 200,000 per cm, and no gap is given where it ends well below the cells' lowest transitions. The index is at 633 nm, from our DFT code's ε∞, with that spectrum's dispersion.", "check_against_measurements": {"summary": "Against measurements on dense films and bulk glasses of oxides and oxynitrides, this method's mean error, and its root-mean-square error in a change, were: density 1% low and 5% (45 cases); Young's modulus 18% low and 21% (29 cases); index 1% high and 3% (34 cases); dielectric constant κ 3% low and 37% (76 cases); Tauc gap 13% low and 23% (31 cases, and 1 with no value). Over amorphous materials of all sorts, they were 1% high and 2% for 50 bond lengths, and 1% high and 13% for 53 coordination numbers. No formation energy or thermal conductivity was compared. Those cases had ε∞ from VASP's finite field at one k-point, so the index and κ with our DFT code's ε∞ haven't been compared with measurements.", "properties": {"density": {"bar": "met", "least_change_taken_as_resolved": "12%"}, "Young's modulus": {"bar": "missed, with an error in a change of 21% (23% among films), against a bar of 11% and 64% for predicting no change", "least_change_taken_as_resolved": "26%"}, "refractive index": {"bar": "missed, with an error in a change of 4.1% among films, against a bar of 3.5% and 19% for predicting no change", "least_change_taken_as_resolved": "7%"}, "dielectric constant κ": {"bar": "missed, with an error in a change of 37% (45% among films), against a bar of 15% and 90% for predicting no change", "least_change_taken_as_resolved": "57%"}, "mean bond length": {"bar": "missed, with an error in a change of 2.7% among films, against a bar of 2% and 22% for predicting no change", "least_change_taken_as_resolved": "4%"}, "mean coordination number": {"bar": "missed, with an error in a change of 13% (15% among films), against a bar of 10% and 69% for predicting no change", "least_change_taken_as_resolved": "17%"}}}, "atoms_in_the_cell": {"Mg": 11, "O": 61, "Sn": 23, "Zn": 4}, "density_g_per_cm3": 5.686, "youngs_modulus_gpa": 119.183, "mean_coordination": 5.395, "mean_bond_length_angstrom": 2.057, "formation_energy_ev_per_atom": -2.006, "static_dielectric_constant": 13.159, "refractive_index": 1.997, "bulk_modulus_gpa": 109.756, "shear_modulus_gpa": 45.179, "electronic_dielectric_constant": 3.836, "hse06_gap_between_levels_at_gamma_ev": 2.907, "failures": [], "structure_from_the_learned_potential": {"cubic_cell_side_angstrom": 10.744, "positions_angstrom": {"Mg": [[4.685, 9.497, 10.004], [2.792, 1.231, 9.762], [1.211, 7.005, 2.104], [6.592, 8.959, 2.643], [3.653, 3.182, 4.63], [1.808, 9.585, 7.632], [8.658, 2.044, 6.835], [5.663, 4.155, 10.492], [10.45, 2.578, 3.864], [0.97, 7.998, 4.906], [10.149, 3.875, 1.219]], "O": [[2.016, 6.044, 9.148], [5.517, 7.786, 6.664], [4.166, 5.142, 0.724], [4.849, 8.993, 4.151], [8.221, 8.653, 7.687], [10.043, 4.448, 4.139], [3.244, 2.99, 6.664], [2.477, 10.103, 3.341], [7.843, 7.513, 2.306], [2.679, 8.556, 6.011], [4.726, 7.627, 9.496], [9.037, 3.942, 7.22], [1.254, 5.337, 1.07], [3.455, 4.456, 3.119], [6.678, 2.01, 7.185], [8.628, 0.822, 8.509], [0.226, 9.192, 8.753], [6.923, 5.768, 10.242], [1.9, 0.317, 0.709], [6.164, 10.175, 8.898], [4.233, 1.32, 4.529], [10.285, 1.575, 5.795], [5.345, 6.057, 4.5], [10.662, 7.217, 3.468], [10.257, 9.286, 5.434], [7.199, 0.88, 0.436], [2.82, 9.893, 9.326], [2.674, 7.337, 3.625], [5.194, 7.355, 1.974], [7.972, 8.891, 10.59], [2.348, 3.278, 9.952], [9.354, 5.633, 1.307], [4.836, 1.555, 10.117], [2.01, 0.146, 6.233], [2.543, 8.117, 0.899], [8.925, 2.564, 2.056], [10.098, 4.092, 9.961], [6.914, 5.5, 7.447], [10.5, 0.669, 3.046], [0.93, 3.994, 7.101], [4.99, 10.646, 6.501], [7.219, 3.226, 9.66], [0.094, 7.77, 0.401], [4.969, 9.959, 1.323], [5.913, 3.396, 4.767], [8.177, 1.984, 4.694], [7.269, 5.017, 3.111], [0.936, 2.833, 1.829], [1.245, 1.4, 8.386], [8.511, 6.261, 5.334], [8.257, 10.096, 2.957], [10.08, 10.634, 0.081], [1.707, 2.32, 4.334], [5.884, 3.393, 1.612], [4.606, 4.635, 8.9], [6.351, 1.171, 3.07], [9.284, 6.468, 9.265], [0.271, 6.798, 6.415], [3.48, 2.021, 1.834], [3.691, 5.904, 6.821], [7.431, 10.45, 5.59]], "Sn": [[1.196, 9.428, 10.572], [2.643, 3.855, 1.268], [9.257, 0.01, 4.638], [1.444, 2.0, 6.424], [6.487, 9.455, 7.074], [1.769, 1.102, 2.568], [5.167, 5.42, 2.577], [0.298, 6.006, 10.13], [5.278, 6.358, 8.129], [8.205, 7.041, 0.383], [10.226, 5.057, 6.048], [6.706, 1.369, 9.138], [9.001, 6.197, 3.311], [2.807, 4.427, 8.046], [3.727, 8.688, 2.42], [6.084, 1.388, 5.363], [3.527, 10.317, 5.148], [8.183, 4.756, 8.864], [3.992, 7.228, 5.285], [8.894, 0.556, 1.522], [9.093, 9.751, 9.187], [5.321, 1.284, 1.359], [7.24, 3.008, 3.131]], "Zn": [[6.753, 5.127, 5.519], [3.435, 6.671, 10.519], [9.34, 7.847, 6.375], [0.41, 2.754, 9.265]]}}, "structure_relaxed_by_dft": {"cubic_cell_side_angstrom": 10.734, "positions_angstrom": {"Mg": [[4.682, 9.491, 9.992], [2.785, 1.229, 9.749], [1.21, 7.004, 2.103], [6.58, 8.96, 2.644], [3.642, 3.19, 4.634], [1.805, 9.563, 7.619], [8.647, 2.044, 6.824], [5.659, 4.158, 10.487], [10.439, 2.579, 3.853], [0.971, 7.986, 4.903], [10.131, 3.866, 1.208]], "O": [[2.008, 6.04, 9.131], [5.514, 7.78, 6.658], [4.166, 5.135, 0.726], [4.849, 8.984, 4.148], [8.212, 8.642, 7.687], [10.036, 4.446, 4.132], [3.243, 2.979, 6.667], [2.479, 10.094, 3.334], [7.829, 7.511, 2.311], [2.678, 8.544, 6.007], [4.718, 7.625, 9.483], [9.028, 3.937, 7.214], [1.259, 5.338, 1.066], [3.453, 4.453, 3.119], [6.669, 2.009, 7.175], [8.618, 0.823, 8.496], [0.225, 9.171, 8.745], [6.907, 5.771, 10.228], [1.896, 0.313, 0.714], [6.161, 10.166, 8.885], [4.227, 1.324, 4.515], [10.273, 1.565, 5.792], [5.343, 6.048, 4.498], [10.65, 7.217, 3.462], [10.258, 9.272, 5.439], [7.192, 0.882, 0.437], [2.818, 9.886, 9.316], [2.669, 7.322, 3.621], [5.192, 7.35, 1.969], [7.958, 8.889, 10.582], [2.341, 3.279, 9.938], [9.352, 5.635, 1.303], [4.825, 1.544, 10.106], [2.01, 0.14, 6.226], [2.541, 8.112, 0.898], [8.917, 2.563, 2.053], [10.077, 4.088, 9.948], [6.912, 5.492, 7.44], [10.492, 0.669, 3.039], [0.926, 3.987, 7.097], [4.987, 10.633, 6.487], [7.206, 3.227, 9.65], [0.095, 7.77, 0.408], [4.964, 9.949, 1.322], [5.905, 3.399, 4.758], [8.176, 1.996, 4.686], [7.266, 5.014, 3.098], [0.931, 2.834, 1.829], [1.236, 1.384, 8.38], [8.506, 6.256, 5.336], [8.259, 10.074, 2.957], [10.068, 10.627, 0.082], [1.704, 2.317, 4.333], [5.88, 3.386, 1.609], [4.602, 4.633, 8.898], [6.353, 1.16, 3.07], [9.274, 6.47, 9.253], [0.286, 6.783, 6.417], [3.473, 2.019, 1.823], [3.687, 5.894, 6.818], [7.439, 10.448, 5.592]], "Sn": [[1.195, 9.423, 10.558], [2.641, 3.854, 1.267], [9.263, 0.005, 4.637], [1.438, 1.99, 6.42], [6.486, 9.448, 7.062], [1.768, 1.103, 2.568], [5.167, 5.417, 2.576], [0.294, 6.006, 10.125], [5.283, 6.352, 8.125], [8.187, 7.04, 0.387], [10.215, 5.049, 6.042], [6.693, 1.373, 9.127], [8.99, 6.196, 3.312], [2.805, 4.419, 8.041], [3.725, 8.679, 2.417], [6.077, 1.39, 5.351], [3.525, 10.309, 5.139], [8.18, 4.753, 8.858], [3.993, 7.217, 5.285], [8.881, 0.553, 1.522], [9.083, 9.745, 9.178], [5.314, 1.28, 1.361], [7.233, 3.007, 3.128]], "Zn": [[6.755, 5.121, 5.515], [3.424, 6.662, 10.508], [9.34, 7.835, 6.388], [0.407, 2.759, 9.241]]}}, "run_times": ["r²SCAN response to a field in our DFT code, 4 runs (99 to 101 atoms): 26 to 30 s each on one H100."]}